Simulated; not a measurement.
{"title": "A matched pair for the selective deposition of In₂O₃: InMe₃, with aniline as the inhibitor, on Mo(110) and on Al₂O₃", "precursor": "InMe₃ [trimethylindium]", "inhibitor": "aniline", "co-reactant": "H₂O [water]", "series": ["Selective deposition: each precursor, after aniline, on two surfaces. The first is bare Mo(110), and the second is amorphous Al₂O₃ with 7.2 OH per nm²"], "method": "Plane-wave PAW DFT, on periodic slabs. Learned potentials quenched any glass and proposed the poses and paths, and r²SCAN+rVV10 refined the lowest, so it gives the structures, bond lengths and charges. The other functionals' energies are single points on those structures, with hybrids only where the slab has a gap. A lower pose or path may exist, and only a few sorts of first reaction were searched. On a layer those were up to three sorts at what is left of the surface, and one attack on the inhibitor.", "known_errors": "Such calculations failed our test of whether they predict a measured selectivity. A kinetic rule, which we fixed beforehand, turned their energies into a call of growth on one surface, on the other, or with no selectivity. It was right for 22 of 50 published cases (44%), where always saying “no selectivity” is right for 25. Of the 25 selective cases it got 6 and had 3 backwards, and it called 9 of the other 25 selective. Where all the functionals agreed it was right for 19 of 38. On 24 further cases it got 11, as does that same guess. This tests the slabs, the energies and that rule together, and says nothing of any one energy's accuracy. The simpler comparisons of rates that are given here weren't tested themselves, and neither they nor the methods' agreement should be read as a forecast of whether or where a film grows. Each surface is one small, ideal patch, which is taken to stay as it is. A rate is that of the most reactive site that was found, however scarce, so a face with few such sites can seem as reactive as one with many. Steps, grain boundaries, dirt, later reactions, the precursor's decomposition in the gas and the growth of nuclei are left out, so a ratio of first steps' rates isn't a film's selectivity. This method's transition states missed our check against measurements: r²SCAN+rVV10 put 18 of 19, mostly of small molecules on silicon and metals, lower against the gas than experiments do, and was off by 0.38 eV on average (76% of their mean size, or 3.7 decades in a rate at 250 °C), and rev-vdW-DF2 by 0.30 eV (59%). A second check judged r²SCAN+rVV10's mean errors by pass marks that we fixed beforehand. Its measurements are mostly of small molecules, and its desorptions mostly of weakly bound ones, near 200 K. The 55 free-energy barriers to desorption from metals were 22% off, mostly too high, which passes, but is no better than guessing one value for all (rev-vdW-DF2 was 30% off, mostly too low, and misses). Without Au and Ag r²SCAN+rVV10's error is 32%, which would miss. The 31 on bare oxides and graphite were 18% off, which passes (rev-vdW-DF2 was 29% off, and misses). The 20 prefactors of desorption were 1.5 decades off, mostly too high, which only just passes, but is no better than guessing one value for all. The 16 free-energy barriers to a first reaction on metals were 26% off, mostly too low, which misses (rev-vdW-DF2 was 26% off, mostly too low, and misses). The 14 free-energy barriers to a layer's decomposition on metals were 51% off, mostly too high, which misses, and is no better than guessing one value for all (rev-vdW-DF2 was 50% off, and misses). The worst was four times too high, in a perfect layer that left its fragments no free site, and 3 more layers gave no value. The 10 chances that a precursor reacts at a collision were 4.2 decades off, too high in 8, which misses, and is no better than guessing one value for all (rev-vdW-DF2 was 4.0 decades off, too high in 8, and misses). About half of those references are our estimates from the dose that saturates a face, whereas the calculation is for its best site. The 12 chances that H₂ or CH₄ reacts at a collision with a metal were 1.6 decades off, too high in 12, which passes (rev-vdW-DF2 was 1.0 decades off, too high in 10, and passes). The 43 full layers' densities were 27% off, which misses. On metals the outcome was right for 42 of 43 molecules that react on heating, and 18 of 27 that leave whole, which misses. Another 5 of its slowest cases hadn't ended. No rate was checked for a precursor of Mo, Ru or Hf, on a native oxide, or for any precursor on a layer. The Al₂O₃ slab isn't in its lowest form. The values here count from the slab as it was prepared, unless they say otherwise.", "definitions": "Energies are electronic ones, in eV, with no zero-point term. A binding energy, a top and a reaction energy count from the surface and the molecule apart, and are negative where they lie lower. A reaction's top is its highest saddle, or what stands in for one, and its products may lie higher still. Its barrier is that top above the whole molecule's bound state, as it's given. No barrier was searched between that state and the gas or a path's start, so the desorption barrier is taken as the binding's size. A reaction's values are those of the site where its path was followed, and its product may lie lower at another. A table of the fastest reaction's rates takes each method's own fastest at each temperature. But on a layer each reaction's way in from the gas was followed too, and gives the top where it's the harder step. A layer's loss counts from the intact layer, with any co-reactant apart. It's that of one of the better-held molecules, so a weaker one may go sooner, and the last ones later. A method that has no value for it is given r²SCAN+rVV10's in the fates. Those and the uptakes are a freshly dosed layer's, before any co-reactant. A star marks what is bound to the surface, and ·H a molecule or ligand that has taken up a hydrogen.", "rates": {"about": "Rates are by transition-state theory, from each named method's energies on r²SCAN+rVV10's structures, with a value for each temperature. The spread is the range of the methods' logarithms. rev-vdW-DF2 and optB88-vdW are close kin, so their agreement shows little. Gases are ideal, with their translation, rigid rotation, symmetry number and spin. Calculated vibrations are r²SCAN+rVV10's harmonic ones, of the whole molecule and of the surface's light atoms that it engages. A small imaginary one counts as real, and any under 50 cm⁻¹ is raised to that. Estimated vibrations come from a rule of ours, which turns a gas's rigid motions into soft vibrations and is fitted to calculated ones, so their prefactors are only typical ones. On 919 calculated states, most of them outside that fit, it misses the free energy's thermal part by 12% on average (about 13-fold in a rate at 280 °C), and by far more with bulky ligands, so it's shifted to match a like calculated state where there is one. For a bulky precursor that is bonded or reacting on an insulator's layer, that shift instead comes from fits of ours to how tightly its structure is held, made on about 4,000 calculated states. With each face left out in turn, they miss those states' thermal part by 5% on average (about threefold in a rate at 250 °C). They're less sure in the most crowded states, and at a top that is no saddle. On a conductor's layer the same fits are used, and are less sure, since they were made on insulators. They're corrected there by half of their mean miss on the clean face, for that precursor or else for others. Every site is taken to cover 0.2 nm², to match the calculated one, to ignore its neighbours and to trap each molecule that strikes it while it's empty. Desorption follows from that by detailed balance. “At once” marks a constant over kT/h, about 10¹³ s⁻¹, where this theory fails and no spread is given. A reaction's rate is how fast an unreacted site is converted for good, if that were its only reaction. A product can fall back until its by-product leaves, or until a further step uses it up, which is assumed to take a second. Only the time that a site spends unreacted is counted, so a rate can exceed that step's. A reaction with no barrier, whose product lies below the bound molecule, is taken straight from the gas, with no wait as that molecule, so its rate is an upper limit. A layer's group that leaves as a molecule counts as lost only once it's in the gas. An H atom that splits off an arriving molecule on a metal is assumed not to return. The rate includes the wait for a molecule, so it can't exceed the collisions, and methods that all reach that limit may still differ on the barrier. Tunnelling, other conformers and a weakly bound molecule's free gliding are left out, so the spread isn't the whole error. These are single steps on an ideal face, and not rates of growth.", "celsius": [150, 250, 350], "pressures_Pa": {"precursor": 10, "inhibitor": 100, "co-reactant": 100}}, "surfaces": {"Mo(110)": {"is": "bare Mo(110)", "work_function_eV": {"r²SCAN+rVV10": 4.74}}, "Al₂O₃": {"is": "amorphous Al₂O₃ with 7.2 OH per nm²", "note": "This is one patch of 1.1 nm² of one glass, whose sites differ from each other and from other patches'.", "slab's_band_edges_from_the_vacuum_eV": {"r²SCAN+rVV10": {"highest_filled": -6.72, "lowest_empty": -2.14}, "HSE06-D3(BJ)": {"highest_filled": -7.6, "lowest_empty": -1.92}}}}, "precursor_on_the_clean_surfaces": {"Al₂O₃": {"doubts": ["Some of these results are doubtful; see the notes after them."], "whole_molecule": {"held_by": "1 bond between its In and the face's O", "shortest_distances_Å": {"its In to the face's O": 2.29}, "bader_charge_of_the_bound_molecule_e": -0.04, "binding_energy_eV": {"r²SCAN+rVV10": -1.33, "rev-vdW-DF2": -1.04, "optB88-vdW": -1.24, "HSE06-D3(BJ)": -1.37, "ωB97M-V": -1.36, "spread": "0.33 eV (25%)"}, "vibrations": "calculated", "desorption": {"log10_prefactor_per_second_at_250_C": 18.0, "log10_rate_constant_per_second": {"r²SCAN+rVV10": [3.6, 6.4, 8.3], "rev-vdW-DF2": [7.2, 9.3, 10.7], "optB88-vdW": [4.8, 7.3, 9.0], "HSE06-D3(BJ)": [3.2, 6.1, 8.0], "ωB97M-V": [3.4, 6.2, 8.1], "spread": [4.0, 3.2, 2.7]}}}, "fastest_reaction_by_r²SCAN+rVV10_at_250_C": {"equation": "O–H* + InMe₃ → O–InMe₂* + CH₄", "sort": "exchange of its Me with the face's O–H", "lengths_at_its_top_Å": {"O–H, parting": 1.21, "In–C, parting": 2.35, "H–C, forming": 1.44, "In–O, forming": 3.16}, "barrier_eV": {"r²SCAN+rVV10": 0.39, "rev-vdW-DF2": 0.35, "optB88-vdW": 0.36, "HSE06-D3(BJ)": 0.54, "ωB97M-V": 0.58, "spread": "0.23 eV (59%)"}, "top_eV": {"r²SCAN+rVV10": -0.94, "rev-vdW-DF2": -0.69, "optB88-vdW": -0.88, "HSE06-D3(BJ)": -0.83, "ωB97M-V": -0.77, "spread": "0.25 eV (27%)"}, "reaction_energy_with_the_by_product_in_the_gas_eV": {"r²SCAN+rVV10": -2.37, "rev-vdW-DF2": -2.1, "optB88-vdW": -2.31, "HSE06-D3(BJ)": -2.3, "ωB97M-V": -2.31, "spread": "0.27 eV (11%)"}, "desorption_barrier_of_the_by_product_eV": {"r²SCAN+rVV10": 0.24, "rev-vdW-DF2": 0.21, "optB88-vdW": 0.28, "HSE06-D3(BJ)": 0.26, "ωB97M-V": 0.25, "spread": "0.07 eV (29%)"}, "vibrations": "calculated and estimated", "log10_prefactor_per_second_at_250_C": 13.0}, "log10_rate_of_the_fastest_reaction_per_site_per_second": {"r²SCAN+rVV10": [4.3, 4.3, 4.2], "rev-vdW-DF2": [4.3, 4.2, 4.1], "optB88-vdW": [4.3, 4.3, 4.2], "HSE06-D3(BJ)": [4.3, 4.3, 4.2], "ωB97M-V": [4.3, 4.3, 4.2], "spread": [0.0, 0.1, 0.1]}, "other_reactions": [{"equation": "InMe₃ → InC₂H₆* + CH₃*", "doubts": ["Some of these results are doubtful; see the notes after them."], "r²SCAN+rVV10": {"top_eV": -0.96, "reaction_energy_eV": -1.51}, "notes_on_the_results": {"doubts": ["At 250 °C its product mostly falls back.", "Its reaction energy is that of a lower form of the product, to which no way was calculated."]}}, {"equation": "InMe₃ → InMe₂* + Me*", "doubts": ["Some of these results are doubtful; see the notes after them."], "r²SCAN+rVV10": {"top_eV": -0.96, "reaction_energy_eV": -1.51}, "notes_on_the_results": {"doubts": ["At 250 °C its product mostly falls back.", "Its reaction energy is that of a lower form of the product, to which no way was calculated."]}}], "notes_on_the_results": {"doubts": ["One of the face's protons moved to, or well towards, another atom under the bound molecule. The binding includes that, and no barrier to it was searched for."]}}}, "inhibitor_on_the_clean_surfaces": {"Mo(110)": {"cell": "1.12 nm², 64 atoms before the gas, 3×3 k-points and 510 eV", "whole_molecule": {"held_by": "10 bonds between its C and the face's Mo and 1 bond between its N and the face's Mo", "shortest_distances_Å": {"its C to the face's Mo": 2.2, "its N to the face's Mo": 2.3}, "its_most_stretched_bond": "C–C, by 5%", "bader_charge_of_the_bound_molecule_e": -0.97, "binding_energy_eV": {"r²SCAN+rVV10": -3.47, "rev-vdW-DF2": -3.16, "optB88-vdW": -2.94, "spread": "0.53 eV (15%)"}, "vibrations": "calculated", "desorption": {"log10_prefactor_per_second_at_250_C": 19.2, "log10_rate_constant_per_second": {"r²SCAN+rVV10": [-22.3, -14.3, -9.0], "rev-vdW-DF2": [-18.6, -11.3, -6.4], "optB88-vdW": [-16.0, -9.2, -4.7], "spread": [6.3, 5.1, 4.3]}}}, "fastest_reaction_by_r²SCAN+rVV10_at_250_C": {"equation": "aniline → NHPh* + H*, by N–H scission", "doubts": ["Some of these results are doubtful; see the notes after them."], "sort": "scission of its N–H bond", "lengths_at_its_top_Å": {"N–H, parting": 1.4}, "bader_charge_of_the_gas's_atoms_at_its_end_e": -1.69, "barrier_eV": {"r²SCAN+rVV10": 0.92, "rev-vdW-DF2": 0.9, "optB88-vdW": 0.92, "spread": "0.02 eV (2%)"}, "top_eV": {"r²SCAN+rVV10": -2.55, "rev-vdW-DF2": -2.26, "optB88-vdW": -2.02, "spread": "0.53 eV (21%)"}, "reaction_energy_eV": {"r²SCAN+rVV10": -3.72, "rev-vdW-DF2": -3.34, "optB88-vdW": -3.16, "spread": "0.56 eV (15%)"}, "vibrations": "calculated", "log10_prefactor_per_second_at_250_C": 13.4, "notes_on_the_results": {"doubts": ["By r²SCAN+rVV10 at 250 °C its H could return within a second, so its rate holds only if that H is carried off.", "Its reaction energy is that of a lower form of the product, to which no way was calculated."]}}, "log10_rate_of_the_fastest_reaction_per_site_per_second": {"r²SCAN+rVV10": [4.4, 5.3, 5.3], "rev-vdW-DF2": [5.3, 5.3], "optB88-vdW": [4.4, 5.3, 5.3]}, "other_reactions": [{"equation": "aniline → C₆H₆N* + H*, by C–H scission", "r²SCAN+rVV10": {"top_eV": -2.53, "reaction_energy_eV": -3.48}}]}, "Al₂O₃": {"whole_molecule": {"held_by": "1 bond between its N and the face's Al", "shortest_distances_Å": {"its N to the face's Al": 2.1}, "its_most_stretched_bond": "N–C, by 3%", "bader_charge_of_the_bound_molecule_e": 0.04, "binding_energy_eV": {"r²SCAN+rVV10": -1.44, "rev-vdW-DF2": -1.32, "optB88-vdW": -1.52, "HSE06-D3(BJ)": -1.51, "ωB97M-V": -1.55, "spread": "0.23 eV (16%)"}, "vibrations": "calculated", "desorption": {"log10_prefactor_per_second_at_250_C": 18.0, "log10_rate_constant_per_second": {"r²SCAN+rVV10": [2.4, 5.4, 7.4], "rev-vdW-DF2": [3.9, 6.6, 8.4], "optB88-vdW": [1.5, 4.7, 6.8], "HSE06-D3(BJ)": [1.7, 4.8, 6.9], "ωB97M-V": [4.5, 6.6]}}}, "fastest_reaction_by_r²SCAN+rVV10_at_250_C": {"equation": "OH* + aniline → NHPh* + H₂O", "sort": "condensation of its N–H with the face's O–H group", "lengths_at_its_top_Å": {"N–H, parting": 1.31, "H–O, forming": 1.21, "Al–N, forming": 1.96}, "barrier_eV": {"r²SCAN+rVV10": 1.57, "rev-vdW-DF2": 1.55, "optB88-vdW": 1.61, "ωB97M-V": 1.75}, "top_eV": {"r²SCAN+rVV10": 0.12, "rev-vdW-DF2": 0.23, "optB88-vdW": 0.08, "HSE06-D3(BJ)": 0.09, "ωB97M-V": 0.2, "spread": "0.15 eV (125%)"}, "reaction_energy_with_the_by_product_in_the_gas_eV": {"r²SCAN+rVV10": 0.28, "rev-vdW-DF2": 0.31, "optB88-vdW": 0.21, "HSE06-D3(BJ)": 0.16, "ωB97M-V": 0.24, "spread": "0.15 eV (54%)"}, "the_same_with_the_product_settled_to_a_lower_form_which_the_rates_do_not_use_eV": {"r²SCAN+rVV10": 0.14, "rev-vdW-DF2": 0.18, "optB88-vdW": 0.05, "HSE06-D3(BJ)": -0.06, "ωB97M-V": 0.05, "spread": "0.24 eV (171%)"}, "desorption_barrier_of_the_by_product_eV": {"r²SCAN+rVV10": 0.61, "rev-vdW-DF2": 0.57, "optB88-vdW": 0.6, "HSE06-D3(BJ)": 0.6, "ωB97M-V": 0.57, "spread": "0.04 eV (7%)"}, "vibrations": "calculated", "log10_prefactor_per_second_at_250_C": 12.6}, "log10_rate_of_the_fastest_reaction_per_site_per_second": {"rev-vdW-DF2": [-4.4, -2.4, -2.0], "optB88-vdW": [-5.0, -1.7, -0.8], "HSE06-D3(BJ)": [-4.9, -1.7, -0.9], "ωB97M-V": [-6.7, -3.1, -1.8]}, "other_reactions": [{"equation": "aniline → NHPh* + H*, by N–H scission", "r²SCAN+rVV10": {"top_eV": -0.13, "reaction_energy_eV": -0.71}, "notes_on_the_results": {"doubts": ["At 250 °C its product mostly falls back."]}}]}}, "inhibitor_layers": {"Mo(110)": {"form": "a layer of C₆H₆N from aniline, held by N–Mo and C–Mo bonds (aniline → C₆H₆N* + ½ H₂)", "molecules_in_the_cell": 4, "molecules_per_nm2": 2.6, "height_Å": 2.8, "bonds_to_the_face": {"N–Mo": {"for_each_molecule": 2.2, "mean_Å": 2.29}, "C–Mo": {"for_each_molecule": 9.5, "mean_Å": 2.43}}, "share_of_the_face_hidden_from_above": 0.93, "widest_opening_from_above_Å": 1.1, "widest_opening_with_one_missing_Å": 4.7, "energy_of_adding_the_first_eV": {"r²SCAN+rVV10": -3.3, "rev-vdW-DF2": -3.06, "optB88-vdW": -2.84, "spread": "0.46 eV (14%)"}, "loss_by_H₂O": {"equation": "C₆H₆N* + H₂O → aniline + OH*", "doubts": ["Some of these results are doubtful; see the notes after them."], "top_eV": {"r²SCAN+rVV10": 0.91, "rev-vdW-DF2": 1.06, "optB88-vdW": 1.07, "spread": "0.16 eV (18%)"}, "note": "In r²SCAN+rVV10 its top is crossed far faster than this, and the rate is set by the escape of what leaves.", "reaction_energy_with_the_by_product_adsorbed_eV": {"r²SCAN+rVV10": 0.42, "rev-vdW-DF2": 0.57, "optB88-vdW": 0.59, "spread": "0.17 eV (40%)"}, "reaction_energy_with_the_by_product_in_the_gas_eV": {"r²SCAN+rVV10": 2.07, "rev-vdW-DF2": 1.86, "optB88-vdW": 1.59, "spread": "0.48 eV (23%)"}, "the_same_with_the_product_settled_to_a_lower_form_which_the_rates_do_not_use_eV": {"r²SCAN+rVV10": 1.45, "rev-vdW-DF2": 1.27, "optB88-vdW": 1.01, "spread": "0.44 eV (30%)"}, "vibrations": "calculated", "notes_on_the_results": {"doubts": ["The layer is crowded, in that its weakest molecule gains 0.5 eV less than a lone one in r²SCAN+rVV10. Any one molecule's loss can relieve that, so a fast loss may only thin the layer."]}}}, "Al₂O₃": {"form": "a layer of C₆H₆N from aniline, held by N–Al bonds, in place of some of the face's OH (aniline + OH* → C₆H₆N* + H₂O)", "molecules_in_the_cell": 5, "molecules_per_nm2": 4.5, "height_Å": 4.5, "bonds_to_the_face": {"N–Al": {"for_each_molecule": 1.4, "mean_Å": 1.93}}, "hydrogen_bonds": {"the face's O–H to its N": {"for_each_molecule": 0.4, "mean_Å": 2.1}}, "share_of_the_face_hidden_from_above": 0.94, "widest_opening_from_above_Å": 1.5, "widest_opening_with_one_missing_Å": 2.7, "face's_protons_left_in_the_cell": {"O–H": 3}, "energy_of_adding_the_first_eV": {"r²SCAN+rVV10": 0.14, "rev-vdW-DF2": 0.19, "optB88-vdW": 0.05, "HSE06-D3(BJ)": -0.06, "ωB97M-V": 0.06, "spread": "0.25 eV (179%)"}, "loss_by_heat": {"equation": "C₆H₆N* + H* → aniline", "doubts": ["Some of these results are doubtful; see the notes after them."], "top_eV": {"r²SCAN+rVV10": 0.21, "rev-vdW-DF2": 0.16, "optB88-vdW": 0.16, "HSE06-D3(BJ)": 0.21, "ωB97M-V": 0.24, "spread": "0.08 eV (38%)"}, "note": "In r²SCAN+rVV10 its top is crossed far faster than this, and the rate is set by the escape of what leaves.", "reaction_energy_with_the_by_product_adsorbed_eV": {"r²SCAN+rVV10": -0.53, "rev-vdW-DF2": -0.49, "optB88-vdW": -0.52, "HSE06-D3(BJ)": -0.57, "ωB97M-V": -0.64, "spread": "0.15 eV (28%)"}, "reaction_energy_with_the_by_product_in_the_gas_eV": {"r²SCAN+rVV10": 1.11, "rev-vdW-DF2": 1.03, "optB88-vdW": 1.32, "HSE06-D3(BJ)": 1.11, "ωB97M-V": 1.23, "spread": "0.29 eV (26%)"}, "vibrations": "calculated", "log10_rate_per_molecule_per_second": {"r²SCAN+rVV10": [0.8, 4.2, 6.6], "rev-vdW-DF2": [2.2, 5.4, 7.5], "optB88-vdW": [-1.5, 2.4, 5.0], "HSE06-D3(BJ)": [0.4, 3.9, 6.3], "ωB97M-V": [-1.8, 2.1, 4.8], "spread": [4.0, 3.3, 2.7]}, "notes_on_the_results": {"doubts": ["The layer is crowded, in that its weakest molecule gains 0.3 eV less than a lone one in r²SCAN+rVV10. Any one molecule's loss can relieve that, so a fast loss may only thin the layer."]}}, "loss_by_H₂O": {"equation": "C₆H₆N* + H₂O → aniline + OH*", "doubts": ["Some of these results are doubtful; see the notes after them."], "top_eV": {"r²SCAN+rVV10": 0.33, "rev-vdW-DF2": 0.37, "optB88-vdW": 0.35, "HSE06-D3(BJ)": 0.49, "ωB97M-V": 0.48, "spread": "0.16 eV (48%)"}, "reaction_energy_with_the_by_product_in_the_gas_eV": {"r²SCAN+rVV10": -0.2, "rev-vdW-DF2": -0.22, "optB88-vdW": -0.02, "HSE06-D3(BJ)": -0.06, "ωB97M-V": 0.0, "spread": "0.22 eV (110%)"}, "vibrations": "calculated", "notes_on_the_results": {"doubts": ["A stretch of its way has no located saddle, and a higher one may lie there.", "The layer is crowded, in that its weakest molecule gains 0.3 eV less than a lone one in r²SCAN+rVV10. Any one molecule's loss can relieve that, so a fast loss may only thin the layer."]}}, "notes_on_the_results": {"doubts": ["At 200 °C, with the inhibitor at 100 Pa and what it gives off at 0.1 Pa, this layer's free energy is about 1.2 eV a cell above that of the clean face, by r²SCAN+rVV10 and a lone molecule's thermal terms. So it would fill only with more of the inhibitor, or less of that gas."]}}}, "precursor_on_a_full_layer": {"Mo(110)": {"cell": "1.54 nm², with 140 atoms in the slab and its layer, 2×2 k-points and a cutoff of 510 eV", "whole_molecule": {"held_by": "no bond or hydrogen bond, going by distances", "shortest_distances_Å": {"its In to an inhibitor's C": 2.78}, "height_of_its_In_above_the_undisturbed_layer's_highest_heavy_atom_Å": 2.6, "bader_charge_of_the_bound_molecule_e": -0.05, "binding_energy_eV": {"r²SCAN+rVV10": -0.81, "rev-vdW-DF2": -0.66, "optB88-vdW": -0.83, "spread": "0.17 eV (21%)"}, "vibrations": "estimated", "desorption": {"log10_prefactor_per_second_at_250_C": 16.3, "log10_rate_constant_per_second": {"r²SCAN+rVV10": [8.0, 9.6, 10.7], "rev-vdW-DF2": [9.7, 11.0, 11.9], "optB88-vdW": [7.7, 9.4, 10.5], "spread": [2.0, 1.4]}}}, "fastest_reaction_by_r²SCAN+rVV10_at_250_C": {"equation": "[C₆H₅N]H* + InMe₃ → [C₆H₅N]InMe₂* + CH₄, where the inhibitor's group is in square brackets", "sort": "an attack at the inhibitor's own N–H", "lengths_at_its_top_Å": {"N–H, parting": 1.35, "In–C, parting": 2.45, "H–C, forming": 1.46, "In–N, forming": 2.33}, "barrier_eV": {"r²SCAN+rVV10": 1.42, "rev-vdW-DF2": 1.45, "optB88-vdW": 1.5, "spread": "0.08 eV (6%)"}, "top_eV": {"r²SCAN+rVV10": 0.61, "rev-vdW-DF2": 0.79, "optB88-vdW": 0.67, "spread": "0.18 eV (30%)"}, "reaction_energy_with_the_by_product_in_the_gas_eV": {"r²SCAN+rVV10": -0.81, "rev-vdW-DF2": -0.68, "optB88-vdW": -0.8, "spread": "0.13 eV (16%)"}, "desorption_barrier_of_the_by_product_eV": {"r²SCAN+rVV10": 0.19, "rev-vdW-DF2": 0.16, "optB88-vdW": 0.22, "spread": "0.06 eV (32%)"}, "vibrations": "estimated", "log10_prefactor_per_second_at_250_C": 10.6}, "log10_rate_of_the_fastest_reaction_per_site_per_second": {"r²SCAN+rVV10": [-7.6, -6.5, -5.7], "rev-vdW-DF2": [-9.7, -8.2, -7.1], "optB88-vdW": [-8.2, -7.0, -6.1], "spread": [2.1, 1.7, 1.4]}, "other_reactions": [{"equation": "InMe₃ → InMe₂* + Me*", "doubts": ["Some of these results are doubtful; see the notes after them."], "r²SCAN+rVV10": {"top_eV": 1.06, "reaction_energy_eV": 1.05}, "notes_on_the_results": {"doubts": ["At 250 °C its product mostly falls back.", "Its saddle wasn't followed down to the reactants and the products."]}}]}, "Al₂O₃": {"note": "These take the layer as given, though r²SCAN+rVV10 doesn't show it to stay at 150 or 250 or 350 °C.", "not_searched": ["The clean face's reaction InMe₃ → InMe₂* + Me* wasn't searched here.", "The clean face's reaction InMe₃ → InC₂H₆* + CH₃* wasn't searched here."], "whole_molecule": {"held_by": "no bond or hydrogen bond, going by distances", "shortest_distances_Å": {"its In to an inhibitor's C": 3.0}, "height_of_its_In_above_the_undisturbed_layer's_highest_heavy_atom_Å": 2.4, "bader_charge_of_the_bound_molecule_e": -0.03, "binding_energy_eV": {"r²SCAN+rVV10": -0.52, "rev-vdW-DF2": -0.4, "optB88-vdW": -0.56, "HSE06-D3(BJ)": -0.53, "ωB97M-V": -0.54, "spread": "0.16 eV (31%)"}, "vibrations": "estimated", "desorption": {"log10_prefactor_per_second_at_250_C": 16.3, "log10_rate_constant_per_second": {"r²SCAN+rVV10": [11.4, 12.4, 13.0], "rev-vdW-DF2": [12.9, "at once", "at once"], "optB88-vdW": [11.0, 12.1, 12.7], "HSE06-D3(BJ)": [11.3, 12.3, 12.9], "ωB97M-V": [11.2, 12.2, 12.8], "spread": [1.9, null, null]}}}, "fastest_reaction_by_r²SCAN+rVV10_at_250_C": {"equation": "O–H* + InMe₃ → O–InMe₂* + CH₄", "sort": "exchange of its Me with the face's O–H", "lengths_at_its_top_Å": {"O–H, parting": 1.19, "In–C, parting": 2.31, "H–C, forming": 1.46, "In–O, forming": 3.47}, "barrier_eV": {"r²SCAN+rVV10": 1.4, "rev-vdW-DF2": 1.59, "optB88-vdW": 1.52, "HSE06-D3(BJ)": 1.55, "ωB97M-V": 1.35, "spread": "0.24 eV (17%)"}, "top_eV": {"r²SCAN+rVV10": 0.88, "rev-vdW-DF2": 1.19, "optB88-vdW": 0.96, "HSE06-D3(BJ)": 1.01, "ωB97M-V": 0.81, "spread": "0.38 eV (43%)"}, "reaction_energy_with_the_by_product_in_the_gas_eV": {"r²SCAN+rVV10": -1.55, "rev-vdW-DF2": -1.26, "optB88-vdW": -1.51, "HSE06-D3(BJ)": -1.49, "ωB97M-V": -1.71, "spread": "0.45 eV (29%)"}, "desorption_barrier_of_the_by_product_eV": "The products lie under 0.1 eV higher apart than where the path ended, which may be a strained state.", "vibrations": "calculated and estimated", "log10_prefactor_per_second_at_250_C": 9.1}, "log10_rate_of_the_fastest_reaction_per_site_per_second": {"r²SCAN+rVV10": [-14.1, -12.1, -10.6], "rev-vdW-DF2": [-17.8, -15.1, -13.1], "optB88-vdW": [-15.1, -12.8, -11.3], "HSE06-D3(BJ)": [-15.7, -13.4, -11.7], "ωB97M-V": [-13.3, -11.4, -10.0], "spread": [4.5, 3.7, 3.1]}, "other_reactions": [{"equation": "[C₆H₆N]* + InMe₃ → Me* + [C₆H₆N]InMe₂, where the inhibitor's group is in square brackets", "doubts": ["Some of these results are doubtful; see the notes after them."], "r²SCAN+rVV10": {"top_eV": 1.49, "reaction_energy_with_the_by_product_in_the_gas_eV": 0.84}, "notes_on_the_results": {"doubts": ["The surface without what leaves was built afresh from the undisturbed layer, which gave a lower form than the search's own. No path to that form was searched.", "In that form its ligand is on a like atom near the one that its path reached.", "Other bonds changed too, or an inhibitor was pushed up, and the energies include that."]}}]}}, "precursor_on_a_layer_with_one_molecule_missing": {"Mo(110)": {"cell": "1.54 nm², with 127 atoms in the slab and its layer, 2×2 k-points and a cutoff of 510 eV", "not_searched": ["No further reaction was searched, since in the learned potential the precursor reacts freely with the face itself."], "whole_molecule": {"held_by": "bonding of its In to the face's Mo and bonding of its C to the face's Mo", "shortest_distances_Å": {"its C to the face's Mo": 2.3, "its In to the face's Mo": 2.93}, "height_of_its_In_above_the_undisturbed_layer's_highest_heavy_atom_Å": 0.1, "bader_charge_of_the_bound_molecule_e": -0.62, "binding_energy_eV": {"r²SCAN+rVV10": -2.16, "rev-vdW-DF2": -1.87, "optB88-vdW": -1.95, "spread": "0.29 eV (13%)"}, "vibrations": "estimated", "desorption": {"log10_prefactor_per_second_at_250_C": 19.0, "log10_rate_constant_per_second": {"r²SCAN+rVV10": [-6.3, -1.4, 1.8], "rev-vdW-DF2": [-2.8, 1.4, 4.2], "optB88-vdW": [-3.9, 0.5, 3.5], "spread": [3.5, 2.8, 2.4]}}}, "fastest_reaction_by_r²SCAN+rVV10_at_250_C": {"equation": "InMe₃ → InMe₂* + Me*, where the product has changes beyond this equation (1 more CH₃ parted from the In)", "doubts": ["Some of these results are doubtful; see the notes after them."], "sort": "scission of its In–Me bond", "reaction_energy_eV": {"r²SCAN+rVV10": -3.51, "rev-vdW-DF2": -3.17, "optB88-vdW": -3.11, "spread": "0.40 eV (11%)"}, "vibrations": "estimated", "notes_on_the_results": {"doubts": ["No barrier was found on the path to its product, so its rate is an upper limit.", "That nothing hinders its way from the gas is the learned potential's finding alone.", "Other bonds changed too, or an inhibitor was pushed up, and the energies include that."]}}, "log10_rate_of_the_fastest_reaction_per_site_per_second": {"r²SCAN+rVV10": [4.3, 4.3, 4.2], "rev-vdW-DF2": [4.3, 4.3, 4.2], "optB88-vdW": [4.3, 4.3, 4.2], "spread": [0.0, 0.0, 0.0]}, "other_reactions": [{"equation": "InMe₃ → its products* (In–C parted)", "doubts": ["Some of these results are doubtful; see the notes after them."], "r²SCAN+rVV10": {"reaction_energy_eV": -3.51}, "notes_on_the_results": {"doubts": ["No barrier was found.", "That nothing hinders its way from the gas is the learned potential's finding alone."]}}]}, "Al₂O₃": {"note": "These take the layer as given, though r²SCAN+rVV10 doesn't show it to stay at 150 or 250 or 350 °C.", "not_searched": ["The clean face's reaction InMe₃ → InMe₂* + Me* wasn't searched here.", "The clean face's reaction InMe₃ → InC₂H₆* + CH₃* wasn't searched here."], "whole_molecule": {"held_by": "bonding of its C to the face's Al", "shortest_distances_Å": {"its C to the face's Al": 2.49}, "height_of_its_In_above_the_undisturbed_layer's_highest_heavy_atom_Å": -0.6, "bader_charge_of_the_bound_molecule_e": -0.03, "binding_energy_eV": {"r²SCAN+rVV10": -1.21, "rev-vdW-DF2": -0.97, "optB88-vdW": -1.23, "HSE06-D3(BJ)": -1.15, "ωB97M-V": -1.25, "spread": "0.28 eV (23%)"}, "vibrations": "estimated", "desorption": {"log10_prefactor_per_second_at_250_C": 18.9, "log10_rate_constant_per_second": {"r²SCAN+rVV10": [6.1, 8.5, 10.2], "rev-vdW-DF2": [8.8, 10.8, 12.1], "optB88-vdW": [5.8, 8.3, 10.0], "HSE06-D3(BJ)": [6.7, 9.1, 10.7], "ωB97M-V": [5.5, 8.1, 9.8], "spread": [3.3, 2.7, 2.3]}}}, "fastest_reaction_by_r²SCAN+rVV10_at_250_C": {"equation": "[C₆H₅N]H* + InMe₃ → [C₆H₅N]InMe₂* + CH₄, where the inhibitor's group is in square brackets", "sort": "an attack at the inhibitor's own N–H", "lengths_at_its_top_Å": {"N–H, parting": 1.28, "In–C, parting": 2.41, "H–C, forming": 1.45, "In–N, forming": 2.35}, "barrier_eV": {"r²SCAN+rVV10": 1.55, "rev-vdW-DF2": 1.49, "optB88-vdW": 1.54, "HSE06-D3(BJ)": 1.58, "ωB97M-V": 1.7, "spread": "0.21 eV (14%)"}, "top_eV": {"r²SCAN+rVV10": 0.34, "rev-vdW-DF2": 0.51, "optB88-vdW": 0.31, "HSE06-D3(BJ)": 0.43, "ωB97M-V": 0.45, "spread": "0.20 eV (59%)"}, "reaction_energy_with_the_by_product_in_the_gas_eV": {"r²SCAN+rVV10": -1.07, "rev-vdW-DF2": -0.87, "optB88-vdW": -1.07, "HSE06-D3(BJ)": -0.99, "ωB97M-V": -1.08, "spread": "0.21 eV (20%)"}, "desorption_barrier_of_the_by_product_eV": "The products lie under 0.1 eV higher apart than where the path ended, which may be a strained state.", "vibrations": "calculated and estimated", "log10_prefactor_per_second_at_250_C": 13.1}, "log10_rate_of_the_fastest_reaction_per_site_per_second": {"r²SCAN+rVV10": [-5.2, -4.8, -4.3], "rev-vdW-DF2": [-7.6, -6.5, -5.7], "optB88-vdW": [-5.1, -4.5, -4.1], "HSE06-D3(BJ)": [-6.1, -5.6, -5.0], "ωB97M-V": [-5.8, -5.3, -5.0], "spread": [2.5, 2.0]}, "other_reactions": [{"equation": "O–H* + InMe₃ → O–InMe₂* + CH₄", "r²SCAN+rVV10": {"top_eV": 0.14, "reaction_energy_with_the_by_product_in_the_gas_eV": -1.65}}]}}, "comparison": {"about": "These are calculated steps on ideal slabs, and no forecast of whether or where a film grows, even where the methods agree. A rule that we built on such steps called 22 of 50 published cases of selective deposition rightly (44%), where always saying “no selectivity” gets 25. What follows comes from the same states as the rates above. The precursor's uptake is how often an empty site gains it for at least a second. Where the bound molecule stays that long, every collision is assumed to count, less any that a calculated saddle before that state turns back. Otherwise it's the collisions times the chance of its likeliest reaction that leaves its central atom there. It has a range where a product can fall back or carry that atom off, or where the whole molecule, if it ignored its neighbours, would fill most sites but leaves within a second, as the further step that uses that state up takes a second or no time. Where r²SCAN+rVV10 has a by-product leave within that second, its calculated exit is the further step, and gives no range. By our own criterion the inhibitor stays where a lone molecule takes the layer's form within 100 s at 100 Pa, and then can't return to the gas within a second. A form that loses an H to a metal, or an acidic one to a bare metallic nitride's N or a metal's adsorbed O (whose hop to the metal is assumed), stays instead unless it's over 0.2 eV uphill in free energy, with that H adsorbed or gone as H₂ at 0.1 Pa, and always where we lack the H's energy. The layer is then taken to be complete, unless heat removes one of its molecules, or takes one over the top of a scission on a metal (other than a β hydrogen's), within a second, which may only thin it, and the precursor then has no rate. Nor has it where a form that wouldn't last crosses such a top, or loses one of two fragments other than H, sooner than it returns to the gas. Otherwise, where no form stays the surface is taken to be clean, though a few molecules may still break there, and where only another form does, whose layer wasn't calculated, the precursor has no rate. A layer is full by our own cut-off on what a further molecule gains, and a missing molecule's site is as it was before the inhibitor came. Further bonds, cross-links and reactions of a molecule's leftover ligands are left out, and only a few sorts of loss were searched. A form that has given off a by-product is assumed not to return, though on a hydroxylated oxide it might, by taking a neighbouring OH's proton.", "the_inhibitor's_fate": {"Mo(110)": {"note": "These leave out its decomposition, which has no calculated rate.", "r²SCAN+rVV10": ["stays unless it decomposes", "stays unless it decomposes", "stays unless it decomposes"], "rev-vdW-DF2": ["stays unless it decomposes", "stays unless it decomposes", "stays unless it decomposes"], "optB88-vdW": ["stays unless it decomposes", "stays unless it decomposes", "stays unless it decomposes"]}, "Al₂O₃": {"r²SCAN+rVV10": ["reacts too slowly to stay", "thins or decomposes", "thins or decomposes"], "rev-vdW-DF2": ["reacts too slowly to stay", "reacts too slowly to stay", "reacts too slowly to stay"], "optB88-vdW": ["reacts too slowly to stay", "thins or decomposes", "thins or decomposes"], "HSE06-D3(BJ)": ["reacts too slowly to stay", "thins or decomposes", "thins or decomposes"], "ωB97M-V": ["reacts too slowly to stay", "reacts too slowly to stay", "thins or decomposes"]}}, "log10_of_the_precursor's_uptake_on_Mo(110)_over_that_on_Al₂O₃": {"without the inhibitor": {"r²SCAN+rVV10": [0.0, 0.0, 0.0], "rev-vdW-DF2": [0.0, 0.0, 0.1], "optB88-vdW": [0.0, 0.0, 0.0], "spread": [0.0, 0.0, 0.1]}}, "at_250_C": {"the inhibitor": "By r²SCAN+rVV10, on Mo(110) the inhibitor stays unless it decomposes, and on Al₂O₃ it thins or decomposes. On Mo(110) no rate is given for the layer's loss by heat. On Al₂O₃ heat removes a better-held molecule of the layer in about 10^-4 s (C₆H₆N* + H* → aniline, +1.1 eV). What that leaves can differ from the calculated gap. On Al₂O₃ H₂O removes a better-held molecule of the layer in very roughly 10^1 s (C₆H₆N* + H₂O → aniline + OH*, -0.2 eV). What that leaves can differ from the calculated gap. By rev-vdW-DF2 and ωB97M-V, on Al₂O₃ it reacts too slowly to stay.", "without the inhibitor": "By r²SCAN+rVV10, on Mo(110) the precursor is taken up by reacting (InMe₃ → InCH₃* + CH₃* + CH₃*, in which further bonds part too), at about 10^4 s⁻¹. On Mo(110) DFT didn't search for a barrier on the way to that path's start, so the rate may be too high. On Al₂O₃ the precursor is taken up by reacting (O–H* + InMe₃ → O–InMe₂* + CH₄), at about 10^4 s⁻¹. Its calculated uptake is within tenfold on the two by all 3 methods. It's over 1 s⁻¹ on both by all 3 methods."}}, "run_times": {"about": "Measured hours of all the calculations that this pair draws on, most of which other records share. A card is a GPU.", "programs": ["dft", "dft", "PET-MAD-S 1.6.0", "simple-dftd3 1.7"], "r²SCAN+rVV10": {"core_hours": 1123.96}, "rev-vdW-DF2": {"core_hours": 99.52}, "optB88-vdW": {"core_hours": 115.64}, "HSE06-D3(BJ)": {"core_hours": 42.62, "card_hours": 0.11}, "ωB97M-V": {"core_hours": 156.64, "card_hours": 0.18}, "searches, and other runs": {"core_hours": 548.53, "card_hours": 0.28}}}